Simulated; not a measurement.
{"formula": "Bi2S3", "space_group": "C2/m", "property": "refractive index and optical absorption", "method": {"name": "r²SCAN with spin–orbit coupling, by independent particles, with the shift that would give HSE06's gap without the coupling, and without excitons, local fields or phonons", "program": "dft", "known_error": "In our tests it missed 15 measured gaps of compounds of Tl, Pb or Bi by 0.4 eV on average, mostly too low, and eight refractive indices were 4% too high."}, "notes": ["Each transition is smeared by 0.1 eV, which limits how well an onset is placed.", "Local fields would lower the index and the absorption most for light polarised perpendicular to its layers. In our tests on four layered semiconductors, that index less the one within the layers was 0.2 to 0.6 too high, so a large birefringence may be half the real one, and a small one many times too small or of the wrong sign.", "The remaining notes are on the crystal's structure and ground state.", "Without spin–orbit coupling, the gap in r²SCAN+rVV10 of a compound of Pb, Bi or Po can be far wider than the real one, as it is in PbTe and Bi₂Te₃.", "With spin–orbit coupling a gap in r²SCAN+rVV10 is usually too narrow, so it needn't be nearer the real one than the gap without."], "caution": "The crystal's structure or ground state is in some doubt; see the notes after the results.", "structure": {"cell": {"a": 14.518, "b": 3.976, "c": 9.397, "beta": 95.62}, "sites": [["Bi", "4i", 0.1207, 0, 0.4892], ["Bi", "4i", 0.3171, 0, 0.8707], ["S", "4i", 0.135, 0, 0.9416], ["S", "4i", 0.2623, 0, 0.3412], ["S", "4i", 0.4606, 0, 0.6766]], "relaxed_in": "r²SCAN+rVV10", "starting_structure": "a guess, made by putting other elements into a known structure and scaling its cell"}, "values": {"refractive_index_at_long_wavelengths": 3.51, "electronic_permittivity": 12.3, "refractive_index_at_589_nm": 4.25, "refractive_index_at_589_nm_by_polarisation": {"at 19° from a": 3.84, "at 25° from c": 4.17, "along b": 4.69}, "birefringence_at_long_wavelengths": 0.366, "birefringence_at_589_nm": 0.845, "abbe_number": null, "onset_of_direct_absorption_at_1_per_μm_eV": 1.35, "onset_above_band_gap_eV": 0.11, "onset_of_direct_absorption_at_10_per_μm_eV": 1.79, "direct_absorption_at_589_nm_per_μm": 20, "efficiency_of_an_ideal_solar_cell_0.5_μm_thick_by_direct_absorption_percent": 29.8}, "measured": ["Measured on Bi2S3 (orthorhombic, Pnma): electronic permittivity 10.9."], "ground_state": {"method": "r²SCAN+rVV10", "program": "dft", "energy_above_hull_meV_per_atom": 60, "magnetic_order": "none"}, "notes_on_the_results": {"notes": ["Every transition is moved up by 0.31 eV, which without the coupling would make the least direct gap 1.84 eV, as in HSE06. The coupling narrows r²SCAN's least direct gap by 0.53 eV, to 1.00 eV, which the shift makes 1.31 eV. It narrows r²SCAN's band gap by 0.54 eV, and the same change turns the 1.78 eV in HSE06 into 1.24 eV.", "The polarisations' onsets lie close together: their spread, from where one reaches 1 per μm to where all do, is 0.06 eV.", "Up to 8 eV, the mean ε₂, smoothed, has a peak of 16 at 3.2 eV.", "Light of 589 nm lies above the direct gap, so the index there is the real part of a complex one, which we haven't tested and which can change fast with the wavelength. The mean index doesn't rise from 656 nm to 486, where it is 4.25 and 4.21, so it has no Abbe number.", "Sunlight (AM1.5G) offers 38.1 mA/cm² above the band gap of 1.24 eV, of which a film 500 nm thick on a mirror, with no reflection at its front, absorbs 34.4 by direct transitions. With only the radiative loss of a perfect absorber with that gap, a film's efficiency would be 29.8%.", "Without the coupling, by the same functional and shift, absorption would reach 1 per μm at 1.88 eV, which is 0.10 eV above its band gap of 1.78 eV; the spread between polarisations would be 0.10 eV; at 589 nm the absorption would be 5.9 per μm and the index 4.04; a film's efficiency would be 24.0%.", "The remaining notes are on the crystal's structure and ground state.", "The crystal's relaxation moved far from the starting structure.", "The crystal lies 60 meV per atom above another structure of this formula, a measured one (COD 9003474) in space group Pnma."]}, "run_times": {"this_property": ["r²SCAN single point, 2 runs (10 atoms): 9 s (40 k-points) and 13 s (144 k-points) on 4 vCPUs (AMD EPYC).", "r²SCAN single point with band energies, 2 runs (10 atoms, 40 k-points): 8 s (bands at 100 k-points) and 9 s (bands at 79 k-points) on 16 vCPUs (AMD EPYC).", "r²SCAN single point with band energies (10 atoms, 40 k-points, bands at 15 k-points): 11 s on 4 vCPUs (AMD EPYC).", "HSE06 single point with band energies (10 atoms, 60 k-points, bands at 9 k-points): 29 s on 16 vCPUs (AMD EPYC).", "r²SCAN+SOC single point with band energies (10 atoms, 40 k-points, with a search for the band edges over many further k-points): 12 s on 16 vCPUs (AMD EPYC).", "r²SCAN+SOC single point with independent-particle optics (10 atoms, 192 k-points, 1,536-point k-mesh for the optics, 98 empty bands): 39 min on 16 vCPUs (AMD EPYC).", "r²SCAN single point with independent-particle optics (10 atoms, 192 k-points, 1,536-point k-mesh for the optics, 49 empty bands): 2.0 min on 16 vCPUs (AMD EPYC).", "r²SCAN single point with independent-particle optics (10 atoms, 81 k-points, 49 empty bands): 9.3 min on 4 vCPUs (AMD EPYC).", "Together these used 12 vCPU-hours."]}}